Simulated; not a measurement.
{"formula": "SrZnSb", "space_group": "C2/m", "property": "lattice thermal conductivity", "of": {"temperature_K": 600}, "method": {"name": "the phonons' Boltzmann equation with three-phonon, four-phonon and isotope scattering, and wave-like tunnelling between branches, on forces from r²SCAN+rVV10", "program": "The DFT code, phono3py 4.13 and FourPhonon 1.3, with our own scripts for the force constants", "known_error": "In our test of r²SCAN near 300 K on 7 crystals with such strongly damped phonons, it was typically a factor of 1.4 from the measured value, and mostly too low."}, "notes": ["The crystal is taken as perfectly ordered, and any mixing of its elements on one kind of site, as in a solid solution, would usually lower the conductivity, and greatly if their masses differ widely.", "The conductivity is a mean over directions, for the perfect lattice as it is at 0 K, whether or not that survives to this temperature.", "The force constants were fitted to the forces in 244 randomly displaced supercells, with Born charges found by perturbation theory with r²SCAN.", "The strongest bonds set the cubic forces' share, which says little of a loosely held atom.", "The carriers' medians are weighted by the heat that each mode carries, and that of the free path needn't be the product of the other two. These medians follow whichever modes still carry the heat, so more scattering can raise them.", "Branches are counted from the lowest at each wavevector.", "The phonons' mesh has 1,890 wavevectors, and a listed mode's share of the heat is that of all its equivalent wavevectors together. The modes nearest Γ also stand for the longer waves that the mesh misses, so their shares, and those of the lowest frequencies, depend on the mesh.", "Tunnelling between branches is in the conductivity, and is left out of the shares of the heat and of the medians.", "Wavevectors q are in the reciprocal axes of the conventional cell.", "The values leave out spin–orbit coupling.", "The remaining notes are on the crystal's structure and ground state.", "Without spin–orbit coupling, a narrow gap in r²SCAN+rVV10 of a compound of Sb, Te, Hg or Tl can be too wide as well as too narrow."], "caution": "Some of these results are doubtful; see the notes after them.", "values": {"conductivity_W_per_m_K": 1.2, "conductivity_by_axis_W_per_m_K": {"a": 1.5, "b": 1.2, "c": 0.84}, "principal_conductivities_W_per_m_K": [0.79, 1.2, 1.5], "isotopically_pure_conductivity_W_per_m_K": 1.2, "conductivity_in_100_nm_grains_W_per_m_K": 0.95, "conductivity_by_axis_within_one_100_nm_grain_W_per_m_K": {"a": 1.2, "b": 0.97, "c": 0.66}, "frequency_below_which_heat_is_carried_in_100_nm_grains_cm-1": {"50%": 44, "90%": 99}, "percent_of_heat_by_the_lowest_three_branches_in_100_nm_grains": 80, "lattice_thermal_diffusivity_mm2_per_s": 0.83, "isochoric_heat_capacity_MJ_per_m3_K": 1.41, "heat_carriers": {"median_free_path_nm": 13, "median_speed_km_per_s": 2.0, "median_lifetime_ps": 5.2, "percent_of_heat_capacity_that_carries_half_the_heat": 1.2}, "frequency_below_which_heat_is_carried_cm-1": {"50%": 38, "90%": 93}, "percent_of_heat_by_frequency_cm-1": {"0 to 20": 21, "20 to 40": 31, "40 to 60": 24, "60 to 80": 10, "80 to 100": 6, "100 to 120": 4, "over 120": 3}, "percent_of_heat_by_branch": {"1": 30, "2": 24, "3": 30, "4": 2, "5": 1, "6": 2, "7 to 18": 10}, "modes_that_carry_the_most_heat": [{"branch": 3, "at": "q = (1/7, 0, −1/9)", "equivalent_wavevectors": 2, "frequency_cm-1": 24, "speed_km_per_s": 4.0, "lifetime_ps": 31, "percent_of_heat": 2.2}, {"branch": 1, "at": "q = (0, 0, 1/9)", "equivalent_wavevectors": 2, "frequency_cm-1": 7, "speed_km_per_s": 1.3, "lifetime_ps": 220, "percent_of_heat": 1.9}, {"branch": 3, "at": "q = (0, 1/15, 0)", "equivalent_wavevectors": 2, "frequency_cm-1": 17, "speed_km_per_s": 3.6, "lifetime_ps": 31, "percent_of_heat": 1.8}, {"branch": 3, "at": "q = (1/7, 1/15, −1/9)", "equivalent_wavevectors": 4, "frequency_cm-1": 30, "speed_km_per_s": 3.8, "lifetime_ps": 16, "percent_of_heat": 1.7}, {"branch": 3, "at": "q = (1/7, 1/15, 0)", "equivalent_wavevectors": 4, "frequency_cm-1": 26, "speed_km_per_s": 4.0, "lifetime_ps": 14, "percent_of_heat": 1.7}, {"branch": 1, "at": "q = (0, 1/15, 0)", "equivalent_wavevectors": 2, "frequency_cm-1": 7, "speed_km_per_s": 1.5, "lifetime_ps": 140, "percent_of_heat": 1.4}, {"branch": 2, "at": "q = (1/7, 0, 0)", "equivalent_wavevectors": 2, "frequency_cm-1": 10, "speed_km_per_s": 2.3, "lifetime_ps": 67, "percent_of_heat": 1.4}, {"branch": 3, "at": "q = (0, 1/15, 1/9)", "equivalent_wavevectors": 4, "frequency_cm-1": 24, "speed_km_per_s": 3.2, "lifetime_ps": 16, "percent_of_heat": 1.3}], "heat_capacity_weighted_anharmonic_linewidth_percent_of_frequency": 5.0, "cubic_forces_at_classical_thermal_displacements_percent_of_harmonic": 27, "four_phonon_percent_of_heat_carrying_phonons_scattering": 13, "tunnelling_percent_of_conductivity": 12}, "structure": {"cell": {"a": 11.036, "b": 4.645, "c": 6.903, "beta": 99.2}, "sites": [["Sr", "4i", 0.122, 0, 0.2694], ["Zn", "4i", 0.3976, 0, 0.0644], ["Sb", "4i", 0.1731, 0, 0.7631]], "relaxed_in": "r²SCAN+rVV10", "starting_structure": "a calculated one from the Alexandria database"}, "ground_state": {"method": "r²SCAN+rVV10", "program": "dft", "energy_above_hull_meV_per_atom": 90, "magnetic_order": "none"}, "notes_on_the_results": {"notes": ["The direction of the lowest principal value lies 5° from the normal to a and b.", "The conductivity would be 15% higher without four-phonon scattering, and 1% lower in the relaxation-time approximation.", "Our own correction for the longest sound waves, which phono3py's mesh samples poorly, gives 9% of the conductivity.", "The grains' walls are taken to scatter every phonon. The conductivity in grains includes 0.14 W/(m K) of tunnelling, which was calculated again with the walls' scattering added to the modes' widths. The values by axis within one grain include tunnelling.", "Tunnelling isn't calculated again for the mean values without four-phonon scattering and with one isotope of each element, but is held at 0.14 W/(m K).", "By the fitted force constants, the lowest optical mode at Γ is 74 cm⁻¹, with 47% of its kinetic energy on Sr, 42% on Sb and 11% on Zn; and the lowest mode of the waves that double the cell, at q = (0, 0, 1/2), is 20 cm⁻¹, moving the atoms mostly along b, with 44% of its kinetic energy on Sb, 30% on Sr and 26% on Zn. Under 40 cm⁻¹ the fit can be off by tens of cm⁻¹, and can hide a weak instability. A mode can be low because its atoms are heavy, so these shares needn't show which atom is held most loosely.", "At 600 K its phonons are strongly damped. Heat then also shifts their frequencies, which is left out, and can change the value by a third or more.", "A separate calculation of its harmonic spectrum, by frozen waves, found no imaginary mode at its own wavevectors."]}, "run_times": {"this_property": ["Drawing of randomly displaced supercells: 1 s on 4 vCPUs (Intel Xeon).", "r²SCAN+rVV10 single point, 120 runs: from 6 s (24 atoms, 12 k-points) to 20 s (30 atoms, 3×3×3 k-mesh) on 16 vCPUs, summing to 21 min.", "r²SCAN+rVV10 single point, 128 runs: from 9 s (18 atoms, 2×2×2 k-mesh) to 35 s (24 atoms, 9 k-points) on 4 vCPUs (AMD EPYC), summing to 42 min.", "r²SCAN DFPT permittivity and Born charges with their ground state (6 atoms, 240 k-points, further k-points of its own for the field's response): 57 s on 16 vCPUs (AMD EPYC).", "phono3py and FourPhonon, phonon Boltzmann transport with three-phonon scattering and randomly sampled four-phonon processes, after a fit of force constants to given forces (6 atoms, 1,890 three-phonon q-points): 6.3 min on 16 vCPUs (AMD EPYC).", "Together these used 10 vCPU-hours."]}}